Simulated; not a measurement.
{"material": "amorphous Si₈₄Sr₁₆ oxynitride with 73% N", "nominal_atomic_percent": {"N": 41.91, "O": 15.5, "Si": 35.78, "Sr": 6.81}, "how_its_cells_were_made": "The learned potential PET-MAD-S 1.6 cooled 6 melts of about 101 atoms (starting temperature 3600 to 4100 K) at 79 to 90 K/ps, with its pressure corrected to DFT's, to 45% of their starting temperature, and then to 300 K in a few ps. VASP, in r²SCAN+rVV10 without spin, then relaxed each glass's atoms and volume at 0 K. Springs kept the hot anions from pairing. So fast a quench leaves more disorder than a real glass has, and the composition may really crystallise or unmix.", "cell": "Number 4 of 6. One cell's values scatter about the glass's.", "atoms_in_the_cell": {"N": 42, "O": 16, "Si": 36, "Sr": 7}, "structure": {"method": "A learned potential's quench, last relaxed in r²SCAN+rVV10 by our DFT code.", "cubic_cell_side_angstrom": 10.948, "positions_angstrom": {"N": [[4.14, 2.09, 7.06], [5.43, 3.58, 3.25], [2.94, 10.53, 6.25], [3.6, 4.14, 5.4], [1.24, 1.59, 1.63], [9.18, 8.29, 6.67], [6.94, 2.4, 7.34], [5.34, 4.29, 0.43], [0.22, 7.22, 0.59], [9.49, 2.56, 6.06], [7.84, 4.83, 8.62], [9.51, 5.49, 6.2], [10.4, 2.39, 3.19], [7.23, 2.6, 1.71], [6.88, 7.79, 2.0], [9.53, 10.21, 9.03], [7.26, 7.23, 10.02], [2.88, 10.45, 2.26], [4.05, 1.37, 4.24], [5.46, 10.14, 2.8], [1.43, 5.95, 4.15], [7.34, 0.43, 10.69], [1.54, 8.88, 4.55], [2.51, 4.77, 7.71], [8.14, 10.93, 6.71], [5.29, 2.0, 9.71], [9.98, 6.8, 8.83], [6.42, 8.64, 6.66], [0.14, 10.35, 6.82], [5.77, 10.86, 8.42], [8.4, 4.21, 3.89], [8.96, 9.07, 0.58], [2.25, 3.31, 3.54], [1.16, 5.14, 10.17], [9.35, 5.19, 10.65], [7.68, 1.83, 4.46], [7.64, 6.85, 4.66], [4.07, 8.21, 1.08], [5.15, 4.29, 8.21], [0.85, 7.06, 6.79], [1.15, 0.42, 4.19], [9.49, 0.87, 0.71]], "O": [[4.54, 1.71, 1.64], [3.11, 7.02, 6.02], [8.64, 2.61, 10.07], [6.26, 9.23, 0.16], [1.48, 2.54, 9.0], [6.84, 4.77, 6.08], [5.57, 0.15, 5.91], [9.48, 7.54, 2.68], [2.03, 9.88, 10.69], [7.95, 9.18, 4.29], [0.27, 9.52, 2.15], [2.93, 7.31, 8.72], [10.24, 3.81, 8.25], [0.76, 3.84, 5.82], [4.38, 10.66, 10.81], [3.29, 3.83, 10.07]], "Si": [[5.52, 3.09, 1.56], [10.28, 4.0, 6.6], [4.91, 3.68, 9.89], [7.5, 8.17, 0.4], [4.01, 0.79, 5.89], [10.8, 6.13, 10.3], [8.87, 10.48, 10.54], [5.75, 0.31, 10.13], [3.84, 3.82, 7.07], [6.74, 4.12, 7.57], [7.77, 8.27, 5.7], [1.6, 7.28, 5.18], [1.91, 4.08, 9.18], [1.37, 10.36, 5.66], [10.59, 1.49, 1.72], [5.54, 8.9, 1.68], [7.97, 7.87, 3.3], [9.51, 9.92, 7.3], [2.4, 6.48, 7.45], [1.47, 9.99, 3.16], [8.09, 5.33, 5.19], [9.21, 2.68, 4.36], [8.41, 6.24, 9.48], [8.04, 1.79, 0.45], [3.24, 9.64, 0.74], [7.07, 3.06, 3.41], [1.95, 4.48, 4.81], [7.95, 1.62, 6.18], [10.11, 6.91, 7.11], [3.96, 3.08, 4.08], [1.26, 1.92, 3.32], [4.32, 0.41, 2.77], [6.53, 10.29, 6.98], [10.29, 8.37, 1.43], [5.51, 1.64, 8.04], [9.07, 4.01, 9.45]], "Sr": [[0.93, 8.83, 9.0], [2.71, 1.44, 10.7], [5.18, 8.17, 9.03], [4.49, 8.8, 4.92], [3.08, 5.96, 0.67], [10.64, 1.39, 8.28], [10.49, 5.26, 2.39]]}}, "density": {"method": "The volume that VASP's r²SCAN+rVV10 gave after the learned potential's quench.", "known_error": "It was 4% from the measured density (root mean square) in 45 oxide glasses and dense films.", "g_per_cm3": 3.12}, "thermal_conductivity": {"method": "Calculated by the harmonic theory of Allen and Feldman, in r²SCAN+rVV10 without spin, by our plane-wave PAW DFT code. That relaxed the cell's atoms again at its volume, to 0.003 eV/Å, and found its force constants by perturbation theory, at 500 eV and Γ. They were interpolated to 4×4×4 wavevectors, with the long-ranged forces of the Born charges. A mode's diffusivity sums its couplings to the others by the heat flux, and we gave that sum's delta function a Gaussian's standard deviation of 1.6 meV, which is four spacings of the lower half of the modes. The modes have Bose–Einstein statistics, and the structure is frozen at every temperature. Anharmonicity, the long free paths of sound waves, any electrons' heat and a film's interfaces are left out.", "known_error": "It usually reads low, and it failed its check on films. For about 55 bulk oxide glasses at room temperature, it gave a median 0.8 of the measured value, and 0.65 to 1.1 for eight in ten. About a quarter of those were measured as diffusivities, which we multiplied by our own heat capacities. For 19 oxide and nitride films the median was 0.8 too, but that range was 0.5 to 1.6, and it predicted the changes between one laboratory's films no better than assuming none. In–Zn and In–Ga–Zn oxides read 0.45 to 0.75, and no oxide of Hf or Zr could be checked. Other temperatures are nearly unchecked, and the cold values can be much lower still, as Si₃N₄'s was at 100 K.", "at_300_k_w_per_m_k": 0.977, "along_x_y_and_z_at_300_k_w_per_m_k": [0.979, 0.905, 1.05], "by_temperature_w_per_m_k": {"100 K": 0.389, "150 K": 0.604, "200 K": 0.766, "250 K": 0.886, "300 K": 0.977, "400 K": 1.1, "500 K": 1.17, "600 K": 1.22}}, "dielectric_response": {"method": "Perturbation theory in r²SCAN+rVV10 by our DFT code, on a shifted 2×2×2 mesh, with the ions' part from the harmonic modes at Γ. One soft mode can dominate that part in a cell.", "known_error": "These weren't themselves checked against measurements. In 356 oxide cells both constants were a median 2% above those of a method in VASP, whose static constant erred by about 25% against measured oxides. That one was 1.6 to 1.8 times too high for five of nine films with much La or Zr, and only 0.4 to 0.6 of the four highest measured constants, those of Nb₂O₅, SrTa₂O₆, LaLuO₃ and a bismuth borate.", "electronic_dielectric_constant": 3.49, "static_dielectric_constant": 8.22, "mean_born_charges_e": {"N": -2.31, "O": -2.02, "Si": 3.11, "Sr": 2.51}}, "run_times": ["r²SCAN+rVV10 relaxation, perturbation theory with a field and Allen–Feldman sums in our DFT code (101 atoms): 400 s on 16 vCPUs (AMD EPYC)."]}